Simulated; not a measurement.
{"formula": "SrLaAsSe", "space_group": "R3m", "property": "point defect", "of": {"defect": "Se vacancy"}, "method": {"name": "r²SCAN+rVV10 supercell at one k-point, searched from several starting structures in PBEsol, corrected for its size, and set against HSE06's band edges", "program": "VASP 6.6.1, with our DFT code for the band edges and the permittivity, and pydefect 0.10.1 for the correction", "known_error": "Seven anion vacancies' levels were 0.6 eV from measured ones on average; formation energies were 0.5 eV off for Schottky and Frenkel pairs, nearly all in halides, and a like calculation of neutral oxygen vacancies was 0.8 eV off."}, "notes": ["Charges from +2 to 0 were calculated, in a supercell of 48 atoms whose images lie 11.7 Å apart. There, at one mean-value k-point, away from Γ, VASP relaxed five defect structures with PBEsol, and then, with r²SCAN+rVV10, the best at each charge that the defect held. A relaxation stops, often at its first step in the second functional, once it is predicted to gain under 4 meV more in the first or 8 meV in the second, and that gain is counted. One that runs out of steps may have up to 50 meV left. The size correction (after Kumagai and Oba) uses a static permittivity of 14.8 to 19.6 by axis.", "The remaining notes are on the crystal's structure and ground state.", "The gap in r²SCAN+rVV10 is typically 20 to 30% too narrow, by our tests."], "caution": "Some of these results are doubtful; see the notes after them.", "values": {"host_band_gap_eV": 1.36, "stable_charges": [2, 1, 0], "further_charges_may_be_stable": true, "transition_levels": [{"charges": "+2/+1", "above_valence_band_eV": 0.69, "below_conduction_band_eV": 0.68}, {"charges": "+1/0", "above_valence_band_eV": null, "below_conduction_band_eV": null}], "formation_energy_with_fermi_level_at_valence_band_top_eV": {"+2": -1.68, "+1": -0.99, "0": null}, "formation_energy_with_fermi_level_in_mid_gap_eV": -0.31, "growth_for_these_energies": {"favours_the_defect": "most", "chemical_potentials_from_elements_at_0_K_eV": {"Se": -4.62}, "in_equilibrium_with": ["the phases into which the crystal would decompose, in its place", "solid LaAs from the Materials Project", "solid SrSe from the Materials Project", "solid La₆As₅Se from Alexandria", "solid Sr₃LaAs₃ from Alexandria"]}, "opposite_growth": {"chemical_potentials_from_elements_at_0_K_eV": {"Se": -1.77}, "in_equilibrium_with": ["the phases into which the crystal would decompose, in its place", "solid LaAs from the Materials Project", "solid LaAsSe (structure by analogy)"], "adds_to_formation_energy_eV": 2.85}, "unpaired_electrons": {"+2": 0, "+1": 1}, "capture_of_a_carrier": {"charge_before": 1, "captures": "hole", "zero_phonon_line_eV": 0.68, "relaxation_energy_eV": 0.38, "mean_phonon_energy_meV": 16, "huang_rhys_factor": 23.5, "classical_barrier_to_nonradiative_capture_eV": 0.06, "emission_peak_if_radiative_eV": null, "emission_width_at_300_K_eV": null}}, "structure": {"cell": {"a": 4.402, "c": 21.583}, "sites": [["Sr", "3a", 0, 0, 0], ["La", "3a", 0, 0, 0.4933], ["As", "3a", 0, 0, 0.753], ["Se", "3a", 0, 0, 0.2456]], "relaxed_in": "r²SCAN+rVV10", "starting_structure": "a calculated one from the Alexandria database"}, "ground_state": {"method": "r²SCAN+rVV10", "program": "our DFT code", "energy_above_hull_meV_per_atom": 65, "magnetic_order": "none"}, "notes_on_the_results": {"notes": ["Aligned by the mean electrostatic potential, HSE06's valence-band top lies 0.18 eV below r²SCAN+rVV10's, and its conduction-band bottom 0.08 eV above r²SCAN+rVV10's, whose gap is 1.10 eV with the supercell's settings. Unless it is said below, a deep level stays put while those edges move, so its depth changes by that edge's shift.", "The level (+1/0) isn't given: a further electron may well be held like the one before it, but this method can't show how deeply. It isn't known whether the defect can turn negative.", "At a charge of +2, its 3 nearest La (at first 3.14 Å away) move about 0.2 Å outwards, and its 3 nearest Sr (at first 3.17 Å away) move about 0.2 Å outwards. At a charge of +1, with one unpaired electron and 62% of the atoms' spin on three La and three Sr, its 3 nearest La (at first 3.14 Å away) move about 0.05 Å outwards, and its 3 nearest Sr (at first 3.17 Å away) move about 0.05 Å outwards.", "These energies put the crystal 65 meV per atom above its competing phases of other formulas, so it is taken as level with them, which narrows the chemical potentials' range or fixes them.", "At a charge of +1 the defect can capture a hole from the valence-band top, which frees 0.68 eV. The atoms then move, by 3.8 amu^½ Å in mass-weighted distance, and give 0.38 eV to phonons, so the emission peaks at 0.30 eV. Of that relaxation, 0.13 eV is the correction for the cell's size, mostly for the ions' polarisation beyond it. The motion and its forces are only those within the cell. By the forces that set off that motion, the phonons' mean energy is 16 meV, and so the Huang–Rhys factor is 24. That makes the band 0.19 eV wide at half its height in the cold, and 0.34 eV at 300 K. The two states' parabolas cross 0.06 eV up, which is the classical barrier to capture without light. Any error in HSE06's gap passes into these energies. Stiff modes rule the phonons' mean energy, so the Huang–Rhys factor is a lower bound. By these energies so much of what the capture frees goes to phonons that it would hardly give light, so its peak and width are only for information. In our tests in GaN, this method's emission peaks were 0.15 to 0.9 eV too low.", "Much of the conduction-band bottom lies on La, whose 4f levels r²SCAN+rVV10 misplaces, so the defect's levels are less sure than usual.", "These further numbers aren't settled. By r²SCAN+rVV10's own states, at +2, +1 and 0, (+1/0) lies 0.35 eV inside the conduction band. A carrier in a wide orbital is counted from its band edge there, and moves with it from r²SCAN to HSE06. The energy of so spread an electron depends on the cell. At its one k-point, the perfect crystal's lowest empty level lies 0.44 eV above the conduction-band bottom.", "These numbers aren't settled, and are only for information. With the Fermi level at the valence-band top, the formation energy came out at 0.36 eV or less at a charge of 0. A bound isn't a run's energy, but that of the next charge with a weakly bound carrier added.", "With the Fermi level less than 0.99 eV above the valence-band top its energy is below zero, so it would form until it had pushed the Fermi level back. No growth is in equilibrium with so unstable a crystal. Its own atoms' chemical potentials are on average 0.07 eV higher than those that are used, and one element's may be many times that, which would shift the formation energies, but not the levels."]}, "run_times": {"this_property": ["Our DFT code, r²SCAN single point, 2 runs (4 atoms): 5 s (108 k-points) and 9 s (338 k-points) on 4 vCPUs (AMD EPYC).", "Our DFT code, r²SCAN single point with band energies, 3 runs (4 atoms): from 5 s (108 k-points, bands at 8 k-points) to 11 s (108 k-points, bands at 69 k-points) on 4 vCPUs (AMD EPYC), summing to 24 s.", "Our DFT code, HSE06 single point (4 atoms, 108 k-points): 16 s on 16 vCPUs (AMD EPYC).", "Our DFT code, r²SCAN DFPT Γ-point phonons, permittivity and Born charges with their ground state (4 atoms, 196 k-points, further k-points of its own for the field's response): 23 s on 16 vCPUs (AMD EPYC).", "pydefect, finite-size charge corrections, 7 runs: 2 to 4 s each on 4 vCPUs, summing to 21 s.", "Its runs, timed or not, include those on the perfect crystal, and any on an element, but not those behind its hull of competing phases."]}}